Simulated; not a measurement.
{"formula": "La5Y3P8", "space_group": "R-3m", "property": "relaxed structure and formation energy", "method": {"name": "r²SCAN+rVV10", "program": "dft"}, "notes": ["A learned potential took the relaxation's first steps, and DFT finished it. No distortion of lower symmetry was looked for, except any that an order of spins or orbitals brings, so the crystal may be unstable against one.", "The hull is built from a list of measured and predicted phases of these elements, in the same method. Most of those were relaxed by a learned potential and then loosely by DFT, which in a few left the potential's cell as it was.", "In our tests the cohesive energies of 22 transition metals missed by 0.4 eV per atom on average, and a compound carries its elements' errors in proportion.", "A label such as La1 counts that element's sites, in the structure's order.", "Our list of phases has no other structure of this formula, so none was compared."], "caution": "Some of these results are doubtful; see the notes after them.", "structure": {"cell": {"a": 8.359, "c": 20.46}, "sites": [["La", "3a", 0, 0, 0], ["La", "3b", 0, 0, 0.5], ["La", "9d", 0.5, 0, 0.5], ["Y", "9e", 0.5, 0, 0], ["P", "6c", 0, 0, 0.2544], ["P", "18h", 0.1635, 0.8365, 0.5865]], "relaxed_in": "r²SCAN+rVV10", "before_relaxation": {"source": "a calculated one from the Alexandria database", "space_group": "R-3m", "cell": {"a": 8.362, "c": 20.473}, "sites": [["La", "3a", 0, 0, 0], ["La", "3b", 0, 0, 0.5], ["La", "9d", 0.5, 0, 0.5], ["Y", "9e", 0.5, 0, 0], ["P", "6c", 0, 0, 0.2542], ["P", "18h", 0.1637, 0.8363, 0.5863]]}}, "values": {"formation_energy_eV_per_atom": -1.823, "energy_above_hull_meV_per_atom": 21, "cohesive_energy_eV_per_atom": 5.73, "band_gap_eV": 0.0, "states_at_fermi_level_per_eV_per_atom": 0.04, "unenhanced_sommerfeld_coefficient_mJ_per_K2_per_mol_of_atoms": 0.1, "density_g_per_cm3": 4.86, "volume_Å3_per_atom": 25.79, "magnetic_order": "none", "dimensions_of_bonding": 3, "is_polar": false, "nearest_neighbours_Å": {"Y–P": 2.9, "La–P": 2.96}, "neighbours": {"La1": "6 P at 2.96 Å [LaP₆ octahedron]", "La2": "6 P at 2.96 Å [LaP₆ octahedron]", "La3": "6 P at 3.01 Å [LaP₆ octahedron]", "Y": "6 P at 2.90 Å [YP₆ octahedron]", "P1": "3 Y at 2.90 Å and 3 La at 3.01 Å", "P2": "2 Y at 2.90 Å and 4 La (2 at 2.96 and 2 at 3.01 Å)"}, "lowest_mixture_of_other_formulas": [{"formula": "LaP", "space_group": "Fm-3m", "share_of_atoms": 0.625, "formation_energy_eV_per_atom": -1.819, "structure_is_from": "the Materials Project"}, {"formula": "YP", "space_group": "Fm-3m", "share_of_atoms": 0.375, "formation_energy_eV_per_atom": -1.885, "structure_is_from": "the Materials Project"}], "energy_above_that_mixture_meV_per_atom": 21}, "notes_on_the_results": {"notes": ["The states at the Fermi level are averaged over about 0.1 eV. Its bands overlap so little that this average may be what gives it most of them, so they and the Sommerfeld coefficient are only rough.", "Through their 6 P, La1 and La2 each share edges with 6 La and 6 Y, and corners with 6 La (La–P–La 177°). Through its 6 P, La3 shares edges with 8 La and 4 Y, and corners with 6 Y. Through its 6 P, Y shares edges with 8 La and 4 Y, and corners with 6 La.", "The formation energy is relative to double hcp La, hcp Y (ferromagnetic in r²SCAN+rVV10, unlike the real metal; the moments lower that metal by about 40 meV per Y atom) and black P (measured enthalpies usually start from red P or else from white P, which lies higher).", "No moments survive from a start with parallel spins.", "It has no gap, as the valence and conduction bands overlap, by at least 0.06 eV.", "Its bands, in r²SCAN+rVV10, touch or overlap only slightly, and that functional can close a real gap."], "on_the_method": {"known_error": "On compounds with a large volume per atom in our tests, it missed measured formation enthalpies by 0.06 eV per atom and volumes by 1.7% on average. Its competing phases and elements may have used any of our builds. Put on one zero, their energies agreed within 0.13 meV per atom in nine of ten, but about one magnetic run in fifty ended in another state."}}, "run_times": {"relaxation_and_ground_state": ["The learned potential PET-MAD, first guess at the structure, which DFT may not use (16 atoms): 11 s on 4 vCPUs (AMD EPYC).", "r²SCAN+rVV10 single point, 4 runs (16 atoms): from 8 s (3×3×3 k-mesh, light settings) to 16 s (98 k-points) on 4 vCPUs (AMD EPYC), summing to 53 s.", "r²SCAN+rVV10 single point (16 atoms, 128 k-points): 9 s on 16 vCPUs (AMD EPYC).", "r²SCAN+rVV10 relaxation (16 atoms, 4×4×4 k-mesh, 3 steps): 7 s on 16 vCPUs (AMD EPYC).", "r²SCAN+rVV10 single point with band energies, 4 runs (16 atoms, 4×4×4 k-mesh): from 8 s (bands at 60 k-points) to 25 s (bands at 190 k-points) on 16 vCPUs (AMD EPYC), summing to 56 s.", "Together these used 23 vCPU-minutes."]}}